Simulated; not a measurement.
{"formula": "SrY2O4", "space_group": "Cmcm", "property": "spin–orbit splittings at the band edges", "method": {"name": "r²SCAN with spin–orbit coupling", "program": "dft", "known_error": "In our tests on 11 semiconductors with no atom heavier than tellurium, r²SCAN's split-off energies were typically 5% under the measured ones (in Carrier and Wei, arXiv:cond-mat/0403409), while its gaps are usually too narrow, and its spin splittings have had only one test against measurement (Sakano et al., arXiv:1205.3005)."}, "notes": ["The bands, and so the gap, were made self-consistent with spin–orbit coupling, with no atom moved.", "The crystal has an inversion, which with time reversal keeps every level twofold, so no band's spins are split.", "Coordinates of k are in the reciprocal axes of the conventional cell.", "The remaining notes are on the crystal's structure and ground state.", "The gap in r²SCAN is typically 20 to 30% too narrow, by our tests."], "values": {"r²SCAN_gap_without_the_coupling_eV": 3.68, "r²SCAN_gap_with_the_coupling_eV": 3.67, "valence_top_at": "Γ", "conduction_bottom_at": "zone-boundary point k = (0, 1, 0)", "valence_spin_splitting_meV": 0, "valence_spin_splitting_coefficient_α_eV_Å": 0, "conduction_spin_splitting_meV": 0, "conduction_spin_splitting_coefficient_α_eV_Å": 0}, "measured": ["Measured on SrY2O4 (Pnma): band gap 6.1 eV (vacuum-ultraviolet reflectance)."], "structure": {"cell": {"a": 3.363, "b": 11.15, "c": 11.096}, "sites": [["Sr", "4c", 0, 0.1128, 0.25], ["Y", "8f", 0, 0.3669, 0.0727], ["O", "4a", 0, 0, 0], ["O", "4c", 0, 0.4545, 0.25], ["O", "8f", 0, 0.2645, 0.6087]], "relaxed_in": "r²SCAN", "starting_structure": "a calculated one from the Alexandria database"}, "ground_state": {"method": "r²SCAN", "program": "dft", "energy_above_hull_meV_per_atom": 32, "magnetic_order": "none"}, "notes_on_the_results": {"notes": ["Without the coupling, neither edge is a threefold level that lies clear of the other bands, so no split-off energy is given.", "The remaining notes are on the crystal's structure and ground state.", "The crystal lies 32 meV per atom above another structure of this formula, a measured one (COD 2002282) in space group Pnma."]}, "run_times": {"this_property": ["r²SCAN+SOC single point with band energies (14 atoms, 48 k-points, with a search for the band edges over many further k-points): 13 s on 16 vCPUs (AMD EPYC)."]}}